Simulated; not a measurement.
{"formula": "LaCrZr2N4", "space_group": "Cmcm", "property": "orbital make-up of the electronic states", "method": {"name": "r²SCAN, with Löwdin's projections of the states", "program": "our DFT code", "known_error": "In our tests on 61 crystals, our DFT code and VASP agreed within 0.05 eV on a centre and 1 point on a share nine times in ten, but another choice of orbitals often changes a share by 10 to 60% of itself, and typically moves a centre by 0.1 eV, or by 0.3 for an early metal's d and 0.7 for a metal's p."}, "notes": ["Our DFT code projects the states on free atoms' orbitals, made orthogonal by Löwdin's method, and our own script averages over energy, so counts and shares are approximate.", "A shell's centre is the mean energy of the middle 80% of its filled states, over all its element's atoms, and its marks are the means around their 10% and 90% points. Its count includes its share of the bonds, so a formally empty shell has one too.", "What a shell has below the lowest energy that is counted, as in the 2s bands of N, O and F, is left out, so its count can be short.", "Energies are from the Fermi level, and states are counted down to −12 eV. A shell may have gaps between its marks, so its centre is a mean and needn't be a level. Weight in a distant band can pull a mark far out, and the centre too.", "Densities of states are of both spins, and are converged to about 5%, except beside narrow peaks and in dips. Those at the Fermi level are averaged over about 0.1 eV, so beside a steep edge they take in its tail.", "The rest of the states lies in shells that aren't named, such as most elements' outer s, or in no orbital, as between the atoms. Most metals' empty p shells aren't projected on, so their neighbours' counts and shares take in part of that weight.", "The d shell of La is wide enough to take in part of the neighbours' states, so its weight in the filled states and at the Fermi level can be too high.", "The f shell of La is empty in the free atom, so its count is mixed in from other states, and its weight in the filled states and at the Fermi level depends much on the projection.", "The remaining notes are on the crystal's structure and ground state.", "r²SCAN can give a metal moments that are too large, or that the real one lacks, and can choose the wrong order.", "r²SCAN puts the magnetic metals Cr, Fe and Co too low in energy beside many of their compounds, so this crystal's energy above the hull may be too high."], "values": {"filled_shells": {"La 5d": {"electrons_per_atom": 1.6, "centre_eV": -3.92, "lower_mark_eV": -6.1, "upper_mark_eV": -0.8}, "La 4f": {"electrons_per_atom": 0.3, "centre_eV": -2.58, "lower_mark_eV": -5.4, "upper_mark_eV": -0.3}, "Cr 3d": {"electrons_per_atom": 4.5, "centre_eV": -3.31, "lower_mark_eV": -6.0, "upper_mark_eV": -0.6}, "Zr 4d": {"electrons_per_atom": 2.3, "centre_eV": -3.92, "lower_mark_eV": -6.0, "upper_mark_eV": -0.6}, "N 2p": {"electrons_per_atom": 4.1, "centre_eV": -4.64, "lower_mark_eV": -6.1, "upper_mark_eV": -2.9}}, "states_at_the_fermi_level_per_eV_per_atom": 0.25, "mean_states_per_eV_per_atom_in_ranges_from_the_fermi_level": {"−1.5 to 0 eV": 0.29, "−0.3 to 0 eV": 0.22, "0 to 0.3 eV": 0.22, "0 to 1.5 eV": 0.43}, "shares_at_the_fermi_level_percent": {"Zr 4d": 35, "Cr 3d": 32, "N 2p": 16, "La 5d": 8, "La 4f": 4, "the rest": 5}, "states_at_the_fermi_level_per_eV_per_atom_of_its_element": {"La 5d": 0.16, "La 4f": 0.082, "Cr 3d": 0.65, "Zr 4d": 0.35, "N 2p": 0.08}}, "structure": {"cell": {"a": 3.302, "b": 11.336, "c": 11.177}, "sites": [["La", "4c", 0, 0.0969, 0.25], ["Cr", "4c", 0, 0.8327, 0.25], ["Zr", "8f", 0, 0.3697, 0.0448], ["N", "4a", 0, 0, 0], ["N", "4c", 0, 0.4268, 0.25], ["N", "8f", 0, 0.2673, 0.615]], "relaxed_in": "r²SCAN", "starting_structure": "a calculated one from the Alexandria database"}, "ground_state": {"method": "r²SCAN", "program": "our DFT code", "energy_above_hull_meV_per_atom": 64, "magnetic_order": "antiferromagnetic"}, "notes_on_the_results": {"notes": ["Within 1.5 eV of the Fermi level the density of states, per eV and atom and averaged over about 0.1 eV, is highest (0.75) at +0.65 eV. It stays above half of that from +0.43 to +1.13 eV. Within 1.5 eV of the Fermi level it is lowest (0.18) at −1.25 eV."]}, "run_times": {"this_property": ["Our DFT code, r²SCAN single point with density of states (32 atoms, 132 k-points, 720-point k-mesh for the density of states, spin-polarised): 5.6 min on 16 vCPUs (AMD EPYC)."]}}